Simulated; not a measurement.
{"formula": "Cs2CoF6", "space_group": "Fm-3m", "property": "electronic permittivity and Born charges", "method": {"name": "HSE06 perturbation theory, with the ions held, on the structure from r²SCAN+U (U = 2.3 eV on Co), in its magnetic order and averaged over that order's domains", "program": "dft", "known_error": "In our tests of HSE06 on 15 magnetic insulators, beside four in which it gave no value or didn't finish, the electronic permittivity was typically 6% from the measured one, and no crystal's mean error was much over 10%, except in two compounds of Eu, whose values were 20 and 51% too high."}, "notes": ["The indices and the reflectance, at normal incidence, hold well below the gap and above the vibrations, and the polarisability is by Clausius and Mossotti's relation.", "Tensors have x along a and y in the plane of a and b, and a Born tensor is that of the atom at its site's listed position, with a row for each direction of the field.", "The structure's stability wasn't tested in HSE06.", "The remaining notes are on the crystal's structure and ground state.", "In our tests on five chlorides and bromides, the gap in r²SCAN with a U was up to 1.5 eV too narrow. We have tested no fluoride, whose gap may be several eV too narrow.", "r²SCAN+U can choose the wrong magnetic order, or give one to a crystal that really has none."], "caution": "The crystal's structure or ground state is in some doubt; see the notes after the results.", "structure": {"cell": {"a": 8.906}, "sites": [["Cs", "8c", 0.25, 0.25, 0.25], ["Co", "4a", 0, 0, 0], ["F", "24e", 0.2012, 0, 0]], "relaxed_in": "r²SCAN+U (U = 2.3 eV on Co)", "starting_structure": "a measured one from the Crystallography Open Database"}, "values": {"electronic_permittivity": 2.21, "refractive_index": 1.49, "principal_refractive_indices": [1.488, 1.488, 1.488], "birefringence": 0.0, "reflectance_below_the_gap": 0.038, "electronic_polarisability_Å3_per_formula_unit": 12.1, "electronic_permittivity_tensor": [[2.21, 0, 0], [0, 2.21, 0], [0, 0, 2.21]], "born_charges_e": [{"site": "Cs", "mean": 1.32}, {"site": "Co", "mean": 2.68}, {"site": "F", "mean": -0.89, "tensor": [[-1.41, 0, 0], [0, -0.62, 0], [0, 0, -0.62]]}]}, "ground_state": {"method": "r²SCAN+U", "program": "dft", "energy_above_hull_meV_per_atom": 0, "magnetic_order": "ferromagnetic", "kind_of_order_is_decided_in_this_method": false}, "notes_on_the_results": {"notes": ["The remaining notes are on the crystal's structure and ground state.", "The magnetic order is undecided, since the lowest states are too close to rank with confidence.", "The gap depends on the order: in r²SCAN+U and on the same k-points, another state, with opposed spins and no net moment, has a gap that is 0.06 eV wider."]}, "run_times": {"this_property": ["HSE06 single point (9 atoms, 3×3×3 k-mesh, spin-polarised): 37 s on 16 vCPUs (AMD EPYC).", "HSE06 DFPT permittivity and Born charges with their ground state (9 atoms, 3×3×3 k-mesh, further k-points of its own for the field's response, spin-polarised): 2.0 min on 16 vCPUs (AMD EPYC).", "Together these used 43 vCPU-minutes."]}}